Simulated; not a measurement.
{"series": "The ions of RhCl(PF3)ₙ, in the gas", "what_changes": "the number of PF3 ligands, n", "about": "These values are gathered from the members' own records, and the series may have further members that aren't given here. A pair of members is compared in the methods that have both. The methods disagree on it if two put it in opposite orders, each by more than any stated margin, and it's otherwise too close to tell if one is within that margin. Signs are counted likewise. A percentage is null where the mean size is within the margin. Agreement between methods doesn't show that they're right.", "quantities": [{"quantity": "the vertical ionisation energy, in eV", "methods_and_checks": ["Single points in PySCF, in a triple-zeta basis with diffuse functions (quadruple zeta for CCSD(T)), on ωB97X-D3(BJ) structures, with a shared spin–orbit shift and, unless the value is vertical, zero-point energy. A member may never have been made. The check that follows covers only the members that are marked as within it. On 24 measured vertical ionisation energies of transition metals' compounds (d⁰ and d¹⁰ halides and oxides, metallocenes and two carbonyls), ωB97M-V is off by a mean of 0.22 eV (2.3%), which passes the limit of 5% that was set beforehand, as do its trends."], "members": [{"member": "RhCl", "ωB97M-V": 9.14, "PBE0-D3(BJ)": 9.0, "r²SCAN-D4": 8.88, "B2GP-PLYP-D3(BJ)": 9.08, "CCSD(T)": 9.07}, {"member": "RhCl(PF3)", "note": "The singlet of RhCl(PF3) lies too close to its triplet to be sure of its spin.", "ωB97M-V": 9.73, "PBE0-D3(BJ)": 9.61, "r²SCAN-D4": 9.54, "B2GP-PLYP-D3(BJ)": 9.77, "CCSD(T)": 9.8}, {"member": "RhCl(PF3)2", "ωB97M-V": 9.34, "PBE0-D3(BJ)": 9.24, "r²SCAN-D4": 9.15, "B2GP-PLYP-D3(BJ)": 9.56}], "agreement": {"margin": 0.05, "all methods": {"on_each_member's_sign": {"agree": 3, "disagree": 0}, "on_each_pair's_order": {"agree": 3, "disagree": 0}}, "PBE0-D3(BJ) against ωB97M-V": {"on_each_member's_sign": {"agree": 3, "disagree": 0}, "on_each_pair's_order": {"agree": 3, "disagree": 0}, "mean_difference": -0.12, "mean_absolute_difference_as_percent_of_the_mean_size": 1.3, "mean_absolute_difference_in_changes_between_members_as_percent_of_their_mean_size": 6.8}, "r²SCAN-D4 against ωB97M-V": {"on_each_member's_sign": {"agree": 3, "disagree": 0}, "on_each_pair's_order": {"agree": 3, "disagree": 0}, "mean_difference": -0.213, "mean_absolute_difference_as_percent_of_the_mean_size": 2.3, "mean_absolute_difference_in_changes_between_members_as_percent_of_their_mean_size": 11.9}, "B2GP-PLYP-D3(BJ) against ωB97M-V": {"on_each_member's_sign": {"agree": 3, "disagree": 0}, "on_each_pair's_order": {"agree": 3, "disagree": 0}, "mean_difference": 0.0667, "mean_absolute_difference_as_percent_of_the_mean_size": 1.1, "mean_absolute_difference_in_changes_between_members_as_percent_of_their_mean_size": 47.5}, "CCSD(T) against ωB97M-V": {"on_each_member's_sign": {"agree": 2, "disagree": 0}, "on_each_pair's_order": {"agree": 1, "disagree": 0}, "mean_difference": 0.0, "mean_absolute_difference_as_percent_of_the_mean_size": 0.7, "mean_absolute_difference_in_changes_between_members_as_percent_of_their_mean_size": 23.7}}}, {"quantity": "the adiabatic ionisation energy, in eV", "methods_and_checks": ["Single points in PySCF, in a triple-zeta basis with diffuse functions (quadruple zeta for CCSD(T)), on ωB97X-D3(BJ) structures, with a shared spin–orbit shift and, unless the value is vertical, zero-point energy. A member may never have been made. Each ion has the lowest form that any start reached. Other isomers weren't searched for, and may lie lower. The check that follows covers only the members that are marked as within it. On 23 measured adiabatic ionisation energies of transition metals' compounds (small oxides, carbonyls, Cp compounds and three monofluorides), ωB97M-V is off by a mean of 0.22 eV (2.9%), which passes the limit of 5% that was set beforehand, as do its trends."], "members": [{"member": "RhCl", "ωB97M-V": 9.02, "PBE0-D3(BJ)": 8.91, "r²SCAN-D4": 8.78, "B2GP-PLYP-D3(BJ)": 9.05, "CCSD(T)": 8.95}, {"member": "RhCl(PF3)", "note": "The singlet of RhCl(PF3) lies too close to its triplet to be sure of its spin.", "ωB97M-V": 8.68, "PBE0-D3(BJ)": 8.7, "r²SCAN-D4": 8.65, "B2GP-PLYP-D3(BJ)": 8.72, "CCSD(T)": 8.7}, {"member": "RhCl(PF3)2", "ωB97M-V": 8.87, "PBE0-D3(BJ)": 8.84, "r²SCAN-D4": 8.89, "B2GP-PLYP-D3(BJ)": 9.16}], "agreement": {"margin": 0.05, "all methods": {"on_each_member's_sign": {"agree": 3, "disagree": 0}, "on_each_pair's_order": {"agree": 2, "disagree": 1}}, "PBE0-D3(BJ) against ωB97M-V": {"on_each_member's_sign": {"agree": 3, "disagree": 0}, "on_each_pair's_order": {"agree": 3, "disagree": 0}, "mean_difference": -0.04, "mean_absolute_difference_as_percent_of_the_mean_size": 0.6, "mean_absolute_difference_in_changes_between_members_as_percent_of_their_mean_size": 38.2}, "r²SCAN-D4 against ωB97M-V": {"on_each_member's_sign": {"agree": 3, "disagree": 0}, "on_each_pair's_order": {"agree": 2, "disagree": 1}, "mean_difference": -0.0833, "mean_absolute_difference_as_percent_of_the_mean_size": 1.1, "mean_absolute_difference_in_changes_between_members_as_percent_of_their_mean_size": 76.5}, "B2GP-PLYP-D3(BJ) against ωB97M-V": {"on_each_member's_sign": {"agree": 3, "disagree": 0}, "on_each_pair's_order": {"agree": 2, "disagree": 1}, "mean_difference": 0.12, "mean_absolute_difference_as_percent_of_the_mean_size": 1.4, "mean_absolute_difference_in_changes_between_members_as_percent_of_their_mean_size": 76.5}, "CCSD(T) against ωB97M-V": {"on_each_member's_sign": {"agree": 2, "disagree": 0}, "on_each_pair's_order": {"agree": 1, "disagree": 0}, "mean_difference": -0.025, "mean_absolute_difference_as_percent_of_the_mean_size": 0.5, "mean_absolute_difference_in_changes_between_members_as_percent_of_their_mean_size": 26.5}}}, {"quantity": "the adiabatic electron affinity, in eV", "methods_and_checks": ["Single points in PySCF, in a triple-zeta basis with diffuse functions (quadruple zeta for CCSD(T)), on ωB97X-D3(BJ) structures, with a shared spin–orbit shift and, unless the value is vertical, zero-point energy. A member may never have been made. Each ion has the lowest form that any start reached. Other isomers weren't searched for, and may lie lower. The check that follows covers only the members that are marked as within it. On 36 measured adiabatic electron affinities of transition metals' compounds (mostly oxides and carbonyls, with only two halides), ωB97M-V is off by a mean of 0.20 eV (9.8%), which passes the limit of 12% that was set beforehand, as do its trends."], "members": [{"member": "RhCl", "note": "In ωB97M-V, RhCl⁻ is a mixture of spins (⟨S²⟩ is 1.00, against 0.75 for a pure doublet), and no energy is corrected for that.", "ωB97M-V": 1.52, "PBE0-D3(BJ)": 1.5, "r²SCAN-D4": 1.64, "B2GP-PLYP-D3(BJ)": 1.41, "CCSD(T)": 1.58}, {"member": "RhCl(PF3)", "note": "The singlet of RhCl(PF3) lies too close to its triplet to be sure of its spin.", "ωB97M-V": 3.04, "PBE0-D3(BJ)": 2.92, "r²SCAN-D4": 2.98, "B2GP-PLYP-D3(BJ)": 3.29, "CCSD(T)": 3.17}, {"member": "RhCl(PF3)2", "ωB97M-V": 2.61, "PBE0-D3(BJ)": 2.59, "r²SCAN-D4": 2.61, "B2GP-PLYP-D3(BJ)": 2.68}], "agreement": {"margin": 0.05, "all methods": {"on_each_member's_sign": {"agree": 3, "disagree": 0}, "on_each_pair's_order": {"agree": 3, "disagree": 0}}, "PBE0-D3(BJ) against ωB97M-V": {"on_each_member's_sign": {"agree": 3, "disagree": 0}, "on_each_pair's_order": {"agree": 3, "disagree": 0}, "mean_difference": -0.0533, "mean_absolute_difference_as_percent_of_the_mean_size": 2.2, "mean_absolute_difference_in_changes_between_members_as_percent_of_their_mean_size": 6.6}, "r²SCAN-D4 against ωB97M-V": {"on_each_member's_sign": {"agree": 3, "disagree": 0}, "on_each_pair's_order": {"agree": 3, "disagree": 0}, "mean_difference": 0.02, "mean_absolute_difference_as_percent_of_the_mean_size": 2.5, "mean_absolute_difference_in_changes_between_members_as_percent_of_their_mean_size": 11.8}, "B2GP-PLYP-D3(BJ) against ωB97M-V": {"on_each_member's_sign": {"agree": 3, "disagree": 0}, "on_each_pair's_order": {"agree": 3, "disagree": 0}, "mean_difference": 0.07, "mean_absolute_difference_as_percent_of_the_mean_size": 6.0, "mean_absolute_difference_in_changes_between_members_as_percent_of_their_mean_size": 23.7}, "CCSD(T) against ωB97M-V": {"on_each_member's_sign": {"agree": 2, "disagree": 0}, "on_each_pair's_order": {"agree": 1, "disagree": 0}, "mean_difference": 0.095, "mean_absolute_difference_as_percent_of_the_mean_size": 4.2, "mean_absolute_difference_in_changes_between_members_as_percent_of_their_mean_size": 4.6}}}, {"quantity": "the peak of the total cross section for ionisation by electrons, in Å²", "methods_and_checks": ["The binary-encounter-Bethe (BEB) model, on PySCF's Hartree–Fock orbitals with its threshold moved to DFT's ionisation energy, or on G₀W₀'s levels from ωB97X-D3(BJ). Both have core potentials beyond Ne. On 1 measured peak cross section of a transition metal's compound, BEB on Hartree–Fock's levels is off by 0.30 Å² (2.0%), but that is too few to judge."], "members": [{"member": "RhCl", "BEB on Hartree–Fock's levels": 9.35, "BEB on G₀W₀'s levels": 10.6}, {"member": "RhCl(PF3)", "note": "The singlet of RhCl(PF3) lies too close to its triplet to be sure of its spin.", "BEB on Hartree–Fock's levels": 12.9, "BEB on G₀W₀'s levels": 15.1}, {"member": "RhCl(PF3)2", "BEB on Hartree–Fock's levels": 17.4, "BEB on G₀W₀'s levels": 20.9}], "agreement": {"BEB on G₀W₀'s levels against BEB on Hartree–Fock's levels": {"on_each_member's_sign": {"agree": 3, "disagree": 0}, "on_each_pair's_order": {"agree": 3, "disagree": 0}, "mean_difference": 2.32, "mean_absolute_difference_as_percent_of_the_mean_size": 17.5, "mean_absolute_difference_in_changes_between_members_as_percent_of_their_mean_size": 28.0}}}, {"quantity": "the mean static electronic polarisability, in Å³", "methods_and_checks": ["ωB97M-V without its VV10 term, in PySCF, with all electrons in x2c-TZVPPall and diffuse functions. The polarisability is the electronic part alone, from the dipole in small static fields. The check that follows covers only the members that are marked as within it. On 16 measured polarisabilities (of hydrides, halides, three metallocenes and OsO4), ωB97M-V is off by a mean of 0.31 Å³ (3.6%), which passes the limit of 6% that was set beforehand, as do its trends."], "members": [{"member": "RhCl", "ωB97M-V": 7.9}, {"member": "RhCl(PF3)", "note": "The singlet of RhCl(PF3) lies too close to its triplet to be sure of its spin.", "ωB97M-V": 11.2}, {"member": "RhCl(PF3)2", "ωB97M-V": 14.4}]}]}